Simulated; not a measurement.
{"formula": "La4IrPtSe2", "space_group": "P2/m", "property": "Mössbauer parameters", "of": {"nucleus": "193Ir"}, "method": {"name": "r²SCAN+rVV10", "program": "dft", "known_error": "These runs use's own PAW data, which differ from the ground state's."}, "notes": ["Spin–orbit coupling is left out, which can move the gradients at and beside Ir and Pt. In our tests it moved some heavy elements' by next to nothing, and Bi's in Bi₂Se₃ by over half."], "structure": {"cell": {"a": 7.24, "b": 4.175, "c": 7.736, "beta": 107.86}, "sites": [["La", "2m", 0.2499, 0, 0.7721], ["La", "2n", 0.2375, 0.5, 0.227], ["Ir", "1a", 0, 0, 0], ["Pt", "1e", 0.5, 0.5, 0], ["Se", "1f", 0, 0.5, 0.5], ["Se", "1g", 0.5, 0, 0.5]], "relaxed_in": "r²SCAN+rVV10", "starting_structure": "a calculated one from the Alexandria database"}, "values": {"sites": {"Ir": {"isomer_shift_mm_per_s": 3.79, "quadrupole_splitting_mm_per_s": -1.54, "Vzz_1e21_V_per_m2": -9.53, "asymmetry": 0.56, "Vzz_axis": "at 70° to its shortest bond (to La)"}}}, "ground_state": {"method": "r²SCAN+rVV10", "program": "dft", "energy_above_hull_meV_per_atom": 43, "magnetic_order": "none"}, "notes_on_the_results": {"notes": ["The parameters are for atoms at rest. Velocities are for the γ ray of 73 keV. The splitting has the sign of eQVzz, for the ground level's tabulated quadrupole moment Q of +751 mb (Stone, IAEA, INDC(NDS)-0833, 2021).", "By Löwdin's projections in the DFT code, Ir's d orbitals hold 8.18 electrons, and dxy + dx²−y² − (dxz + dyz)/2 − dz² is −0.01, with z along the axis of Vzz. These counts move charge from anions to cations, so they compare only between sites with like neighbours, and to about 0.03 electron. A positive imbalance makes Vzz more positive, but uneven p orbitals, which aren't counted, often outweigh it.", "The isomer shift is against Ir metal, from the density at the nucleus by a straight line that is fitted to the measured shifts of 7 sites. So few sites make the known error itself unsure, and five of them are complex ions, which we calculated in salts of our own choice."]}, "run_times": {"this_property": ["r²SCAN+rVV10 single point with electric field gradients (8 atoms, 1,760 k-points): 93 s on 16 vCPUs (Intel Xeon).", "r²SCAN+rVV10 single point with electric field gradients on a coarser k-mesh as a check (8 atoms, 864 k-points): 49 s on 4 vCPUs (Intel Xeon).", "r²SCAN+rVV10 single point (8 atoms, 384 k-points): 22 s on 16 vCPUs (AMD EPYC).", "Together these used 34 vCPU-minutes."]}}